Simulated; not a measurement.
{"formula": "Mg3MnTa3N8", "space_group": "R-3m", "property": "orbital make-up of the electronic states", "method": {"name": "r²SCAN, with Löwdin's projections of the states", "program": "our DFT code", "known_error": "In our tests on 61 crystals, our DFT code and VASP agreed within 0.05 eV on a centre and 1 point on a share nine times in ten, but another choice of orbitals often changes a share by 10 to 60% of itself, and typically moves a centre by 0.1 eV, or by 0.3 for an early metal's d and 0.7 for a metal's p."}, "notes": ["Our DFT code projects the states on free atoms' orbitals, made orthogonal by Löwdin's method, and our own script averages over energy, so counts and shares are approximate.", "A shell's centre is the mean energy of the middle 80% of its filled states, over all its element's atoms, and its marks are the means around their 10% and 90% points. Its count includes its share of the bonds, so a formally empty shell has one too.", "What a shell has below the lowest energy that is counted, as in the 2s bands of N, O and F, is left out, so its count can be short.", "Energies are from the Fermi level, and states are counted down to −12 eV. A shell may have gaps between its marks, so its centre is a mean and needn't be a level. Weight in a distant band can pull a mark far out, and the centre too.", "Densities of states are of both spins, and are converged to about 5%, except beside narrow peaks and in dips. Those at the Fermi level are averaged over about 0.1 eV, so beside a steep edge they take in its tail.", "The rest of the states lies in shells that aren't named, such as most elements' outer s, or in no orbital, as between the atoms. Most metals' empty p shells aren't projected on, so their neighbours' counts and shares take in part of that weight.", "These states are calculated without spin–orbit coupling, which would split Ta 5d.", "The remaining notes are on the crystal's structure and ground state.", "r²SCAN can give a metal moments that are too large, or that the real one lacks, and can choose the wrong order."], "caution": "The crystal's structure or ground state is in some doubt; see the notes after the results.", "structure": {"cell": {"a": 6.054, "c": 15.209}, "sites": [["Mg", "9d", 0.5, 0, 0.5], ["Mn", "3a", 0, 0, 0], ["Ta", "9e", 0.5, 0, 0], ["N", "6c", 0, 0, 0.253], ["N", "18h", 0.1613, 0.8387, 0.074]], "relaxed_in": "r²SCAN", "starting_structure": "a calculated one from the Alexandria database"}, "values": {"filled_shells": {"Mn 3d": {"electrons_per_atom": 5.1, "centre_eV": -4.41, "lower_mark_eV": -6.6, "upper_mark_eV": -2.3}, "Ta 5d": {"electrons_per_atom": 2.8, "centre_eV": -5.43, "lower_mark_eV": -7.4, "upper_mark_eV": -2.0}, "N 2p": {"electrons_per_atom": 4.4, "centre_eV": -4.59, "lower_mark_eV": -7.0, "upper_mark_eV": -2.4}}, "states_at_the_fermi_level_per_eV_per_atom": 0.16, "mean_states_per_eV_per_atom_in_ranges_from_the_fermi_level": {"−1.5 to 0 eV": 0.045, "−0.3 to 0 eV": 0.14, "0 to 0.3 eV": 0.22, "0 to 1.5 eV": 0.38}, "shares_at_the_fermi_level_percent": {"Ta 5d": 59, "N 2p": 24, "Mn 3d": 9, "the rest": 8}, "states_at_the_fermi_level_per_eV_per_atom_of_its_element": {"Mn 3d": 0.21, "Ta 5d": 0.47, "N 2p": 0.073}}, "ground_state": {"method": "r²SCAN", "program": "our DFT code", "energy_above_hull_meV_per_atom": 83, "magnetic_order": "antiferromagnetic"}, "notes_on_the_results": {"notes": ["Within 1.5 eV of the Fermi level the density of states, per eV and atom and averaged over about 0.1 eV, is highest (0.60) at +0.70 eV. It stays above half of that from +0.33 to +1.38 eV. Unaveraged, it is under 0.002, as in a gap or a very light band, from about −1.48 to −0.78 eV.", "The remaining notes are on the crystal's structure and ground state.", "The ground state's Fermi level lies about 0.8 eV above a gap of about 0.7 eV, with 2 electrons between them for every 30 atoms.", "Without a U, r²SCAN may turn an insulating nitride with moments into a metal: in our tests HSE06 opened a gap of over 0.3 eV in 12 of 40 such metals."]}, "run_times": {"this_property": ["Our DFT code, r²SCAN single point with density of states (30 atoms, 7×7×7 k-mesh, 13×13×13 k-mesh for the density of states, spin-polarised): 6.7 min on 16 vCPUs (Intel Xeon)."]}}